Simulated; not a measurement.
{"material": "amorphous Si₈₄Zr₁₆ oxynitride with 29% N", "nominal_atomic_percent": {"N": 18.44, "O": 45.15, "Si": 30.58, "Zr": 5.83}, "how_its_cells_were_made": "The learned potential PET-MAD-S 1.6 cooled 6 melts of about 98 atoms (starting temperature 4000 to 4300 K) at 88 to 95 K/ps, with its pressure corrected to DFT's, to 45% of their starting temperature, and then to 300 K in a few ps. VASP, in r²SCAN+rVV10 without spin, then relaxed each glass's atoms and volume at 0 K. Springs kept the hot anions from pairing. So fast a quench leaves more disorder than a real glass has, and the composition may really crystallise or unmix.", "cell": "Number 1 of 6. One cell's values scatter about the glass's.", "atoms_in_the_cell": {"N": 18, "O": 45, "Si": 30, "Zr": 6}, "structure": {"method": "A learned potential's quench, last relaxed in r²SCAN+rVV10 by our DFT code.", "cubic_cell_side_angstrom": 10.942, "positions_angstrom": {"N": [[2.62, 2.28, 5.06], [7.07, 0.84, 10.22], [2.57, 1.95, 7.77], [6.35, 5.02, 10.19], [10.91, 4.77, 2.03], [7.35, 1.02, 4.8], [4.3, 7.21, 2.94], [10.17, 0.65, 0.89], [4.35, 6.92, 10.75], [9.33, 5.64, 9.62], [10.33, 6.01, 4.62], [3.1, 4.74, 3.83], [9.7, 10.81, 3.55], [3.92, 3.89, 6.4], [4.09, 3.94, 10.34], [4.21, 6.13, 8.28], [0.93, 1.35, 9.61], [6.15, 5.44, 6.52]], "O": [[1.02, 7.63, 6.18], [8.53, 6.01, 3.06], [8.11, 4.41, 5.16], [7.27, 0.23, 7.55], [2.68, 8.91, 9.17], [0.39, 7.6, 8.83], [1.27, 3.28, 0.44], [8.76, 2.93, 0.54], [1.09, 9.62, 2.59], [2.27, 7.85, 1.24], [3.88, 6.53, 5.54], [6.19, 2.59, 0.93], [10.73, 7.42, 2.33], [5.51, 10.68, 1.27], [0.9, 10.19, 5.07], [5.07, 4.55, 1.84], [1.85, 7.24, 3.8], [3.19, 2.62, 2.31], [8.24, 4.33, 7.77], [10.01, 1.36, 5.94], [8.29, 9.47, 9.58], [7.77, 0.89, 1.96], [0.9, 5.88, 10.59], [1.5, 4.96, 5.9], [3.14, 9.23, 5.91], [6.03, 9.51, 4.0], [5.49, 9.69, 9.7], [3.98, 0.52, 3.56], [7.49, 7.32, 10.92], [6.66, 2.73, 6.8], [9.51, 2.44, 3.5], [0.32, 9.83, 10.12], [8.0, 7.05, 5.69], [5.75, 8.14, 6.71], [8.45, 9.43, 1.36], [0.98, 9.87, 7.53], [4.19, 0.97, 10.3], [2.7, 5.32, 1.41], [10.35, 5.82, 7.19], [1.24, 1.12, 3.14], [7.26, 6.96, 8.43], [9.95, 7.84, 0.02], [9.53, 0.65, 9.01], [4.93, 1.08, 6.32], [10.71, 3.45, 8.17]], "Si": [[7.27, 4.16, 6.52], [1.16, 4.83, 0.83], [9.73, 4.72, 8.21], [3.59, 4.19, 2.33], [10.19, 6.01, 2.91], [0.45, 10.68, 3.61], [1.09, 9.05, 8.96], [0.38, 6.15, 5.96], [8.51, 8.57, 10.93], [9.09, 1.24, 4.59], [1.25, 8.04, 2.48], [7.63, 6.1, 9.82], [6.87, 6.94, 6.87], [1.52, 9.17, 6.14], [10.6, 6.74, 10.0], [3.25, 6.4, 3.98], [8.63, 5.88, 4.7], [10.7, 0.4, 10.26], [4.49, 5.42, 6.78], [4.62, 5.47, 9.77], [5.55, 3.95, 0.35], [7.99, 0.05, 9.02], [2.78, 1.58, 3.53], [6.61, 1.18, 6.34], [2.64, 3.99, 5.27], [3.66, 2.15, 6.51], [9.11, 10.8, 1.93], [7.58, 1.84, 0.56], [5.5, 0.08, 10.63], [3.67, 7.02, 1.34]], "Zr": [[4.43, 8.17, 9.05], [2.77, 2.23, 9.83], [4.73, 8.51, 4.97], [10.35, 2.71, 1.75], [5.95, 0.28, 3.13], [0.43, 1.65, 7.65]]}}, "density": {"method": "The volume that VASP's r²SCAN+rVV10 gave after the learned potential's quench.", "known_error": "It was 4% from the measured density (root mean square) in 45 oxide glasses and dense films.", "g_per_cm3": 2.99}, "thermal_conductivity": {"method": "Calculated by the harmonic theory of Allen and Feldman, in r²SCAN+rVV10 without spin, by our plane-wave PAW DFT code. That relaxed the cell's atoms again at its volume, to 0.003 eV/Å, and found its force constants by perturbation theory, at 500 eV and Γ. They were interpolated to 4×4×4 wavevectors, with the long-ranged forces of the Born charges. A mode's diffusivity sums its couplings to the others by the heat flux, and we gave that sum's delta function a Gaussian's standard deviation of 1.6 meV, which is four spacings of the lower half of the modes. The modes have Bose–Einstein statistics, and the structure is frozen at every temperature. Anharmonicity, the long free paths of sound waves, any electrons' heat and a film's interfaces are left out.", "known_error": "It usually reads low, and it failed its check on films. For about 55 bulk oxide glasses at room temperature, it gave a median 0.8 of the measured value, and 0.65 to 1.1 for eight in ten. About a quarter of those were measured as diffusivities, which we multiplied by our own heat capacities. For 19 oxide and nitride films the median was 0.8 too, but that range was 0.5 to 1.6, and it predicted the changes between one laboratory's films no better than assuming none. In–Zn and In–Ga–Zn oxides read 0.45 to 0.75, and no oxide of Hf or Zr could be checked. Other temperatures are nearly unchecked, and the cold values can be much lower still, as Si₃N₄'s was at 100 K.", "at_300_k_w_per_m_k": 0.854, "along_x_y_and_z_at_300_k_w_per_m_k": [0.867, 0.8, 0.896], "by_temperature_w_per_m_k": {"100 K": 0.392, "150 K": 0.566, "200 K": 0.691, "250 K": 0.783, "300 K": 0.854, "400 K": 0.953, "500 K": 1.02, "600 K": 1.06}}, "dielectric_response": {"method": "Perturbation theory in r²SCAN+rVV10 by our DFT code, on a shifted 2×2×2 mesh, with the ions' part from the harmonic modes at Γ. One soft mode can dominate that part in a cell.", "known_error": "These weren't themselves checked against measurements. In 356 oxide cells both constants were a median 2% above those of a method in VASP, whose static constant erred by about 25% against measured oxides. That one was 1.6 to 1.8 times too high for five of nine films with much La or Zr, and only 0.4 to 0.6 of the four highest measured constants, those of Nb₂O₅, SrTa₂O₆, LaLuO₃ and a bismuth borate.", "electronic_dielectric_constant": 3.08, "static_dielectric_constant": 7.18, "mean_born_charges_e": {"N": -2.28, "O": -1.91, "Si": 3.33, "Zr": 4.51}}, "run_times": ["r²SCAN+rVV10 relaxation, perturbation theory with a field and Allen–Feldman sums in our DFT code (99 atoms): 379 s on 16 vCPUs (AMD EPYC)."]}